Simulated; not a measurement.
{"formula": "Cs2RbRhCl6", "space_group": "Fm-3m", "property": "band gap", "method": {"name": "HSE06, without phonons or spin–orbit coupling, but for the values that name the coupling", "program": "dft", "known_error": "In our tests on 13 compounds of Ru, Rh or Os without moments, to which it gave under 2.3 eV, HSE06's gap was always wider than the measured one, by 0.35 eV on average."}, "notes": ["If this gap lies between the filled and the empty d levels of Rh, excitations within that shell can absorb light far below it."], "structure": {"cell": {"a": 10.718}, "sites": [["Cs", "8c", 0.25, 0.25, 0.25], ["Rb", "4a", 0, 0, 0], ["Rh", "4b", 0.5, 0.5, 0.5], ["Cl", "24e", 0.2815, 0, 0]], "relaxed_in": "r²SCAN+rVV10", "starting_structure": "a calculated one from the Alexandria database"}, "values": {"band_gap_eV": 3.54, "gap_type": "direct", "valence_top_at": "X", "conduction_bottom_at": "X", "least_direct_gap_eV": 3.54, "band_gap_with_spin_orbit_eV": 3.46}, "ground_state": {"method": "r²SCAN+rVV10", "program": "dft", "energy_above_hull_meV_per_atom": 12, "band_gap_eV": 2.17, "magnetic_order": "none"}, "notes_on_the_results": {"notes": ["The gap with spin–orbit coupling is HSE06's, less the 0.08 eV that the coupling takes from the gap in r²SCAN on this structure."]}, "run_times": {"this_property": ["HSE06 single point with band energies (10 atoms, 3×3×3 k-mesh, bands at 3 k-points): 9 s on 16 vCPUs (Intel Xeon).", "r²SCAN single point, 2 runs (10 atoms): 5 s (3×3×3 k-mesh) and 6 s (5×5×5 k-mesh) on 4 vCPUs (Intel Xeon).", "r²SCAN single point with band energies, 2 runs (10 atoms, 3×3×3 k-mesh): 6 s (bands at 3 k-points) and 10 s (bands at 22 k-points) on 4 vCPUs (Intel Xeon).", "r²SCAN+SOC single point with band energies (10 atoms, 3×3×3 k-mesh, with a search for the band edges over many further k-points): 8 s on 16 vCPUs (Intel Xeon).", "Together these used 6.3 vCPU-minutes.", "Of these, the runs added for a study of the band edges with spin–orbit coupling (methods run: r²SCAN, r²SCAN+SOC) used 3.9 vCPU-minutes.", "A calculation may also rest on runs that weren't added for it."]}}